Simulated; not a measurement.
{"formula": "SrMnF5", "space_group": "C2/c", "property": "magnetic ordering temperature, exchange couplings and magnons", "method": {"name": "r²SCAN+U (U = 1.7 eV on Mn) fit to collinear orders' energies, with a classical Monte Carlo", "program": "The DFT code and UppASD 6.0.2", "known_error": "On oxides and fluorides with a U it was mostly too low, and came within a quarter of the measured ordering temperature for 7 of 9 in our first test but only 1 of 11 in a second, where it gave 0.1 to 2 times the measured one, and it was far too high for a ferromagnetic iodide."}, "notes": ["These values belong to the calculated collinear order, which may well not be the real one, and another order would have others.", "The couplings are from the energies of collinear orders, with the relaxed crystal held. 16 runs were made, in cells of up to 28 atoms. The k-meshes have 24 to 48 points.", "The magnons are from linear spin-wave theory without anisotropy.", "The Curie–Weiss temperature is much rougher than an ordering temperature, and can have the wrong sign where couplings compete.", "A coupling's neighbours are the number of such pairs that an atom of its first site has, on average.", "With the same couplings, quantum spins S would have mean-field and Curie–Weiss temperatures (S + 1)/S times as large as these classical ones.", "With a U the couplings and magnons may still be too strong. Classical spins order too low, which can hide that in the temperature.", "The remaining notes are on the crystal's structure and ground state.", "In our tests on five chlorides and bromides, the gap in r²SCAN with a U was up to 1.5 eV too narrow. We have tested no fluoride, whose gap may be several eV too narrow.", "r²SCAN+U can choose the wrong magnetic order, or give one to a crystal that really has none."], "caution": "Some of these results are doubtful; see the notes after them.", "structure": {"cell": {"a": 9.361, "b": 6.555, "c": 8.163, "beta": 115.99}, "sites": [["Sr", "4e", 0, 0.4528, 0.25], ["Mn", "4a", 0, 0, 0], ["F", "4e", 0, 0.075, 0.25], ["F", "8f", 0.008, 0.2889, 0.9729], ["F", "8f", 0.2166, 0.0124, 0.6103]], "relaxed_in": "r²SCAN+U (U = 1.7 eV on Mn)", "starting_structure": "a calculated one, made by putting other elements into a structure from the Materials Project or the Crystallography Open Database and relaxing it with the learned potential PET-OMat"}, "values": {"neel_temperature_K": null, "mean_field_temperature_K": 96, "curie_weiss_temperature_K": -95, "model_keeps_the_order": true, "magnon_bandwidth_meV": 12, "fastest_magnon_speed_km_per_s": 7.6, "slowest_magnon_speed_km_per_s": 0.12, "mean_spins_with_what_they_induce_μB": {"Mn": 4.0}, "chief_couplings": [{"pair": "Mn–Mn", "distance_Å": 4.08, "neighbours": 2, "spins": "opposed", "J_meV": -12.3}, {"pair": "Mn–Mn", "distance_Å": 5.71, "neighbours": 6, "spins": "67% opposed", "J_meV": -0.01}, {"pair": "Mn–Mn", "distance_Å": 6.56, "neighbours": 2, "spins": "parallel", "J_meV": 0.08}]}, "ground_state": {"method": "r²SCAN+U", "program": "dft", "energy_above_hull_meV_per_atom": 0, "magnetic_order": "antiferromagnetic"}, "notes_on_the_results": {"notes": ["They are fitted to E = −Σ J e·e over pairs of unit vectors, so a positive J favours parallel spins. There are 7 couplings, out to 8.1 Å, which take in those of longer bonds. Of the couplings, 3 are too small to tell from none, and taken as none. The fit misses the energies by 0.01 meV per spin, where those energies span 25 meV per spin.", "All of one atom's couplings add up to: Mn +24.8 meV. In such a sum each counts as positive where it favours this order. In the model, parallel spins lie 25 meV per spin above this order, with the structure held.", "In the model this order is stable against every small turn, so no spiral, canting or other order lies lower.", "In a classical Monte Carlo (UppASD) it orders at 9.4 K, against 96 K in mean field. Its couplings of over a twentieth of the strongest join the spins only into chains. The Monte Carlo's figure then rests on what little holds the order together, and on the shape of the sample that was simulated, so it isn't given as a value. Whether and where the real crystal orders would also depend on quantum fluctuations and on the anisotropy, which is left out."]}, "run_times": {"this_property": ["r²SCAN+U single point, 2 runs (14 atoms, 48 k-points, spin-polarised): 17 to 24 s each on 4 vCPUs (AMD EPYC).", "r²SCAN+U single point, 14 runs (28 atoms, 24 k-points, spin-polarised): 8 to 20 s each on 16 vCPUs (AMD EPYC), summing to 3.1 min.", "UppASD, classical Heisenberg Monte Carlo temperature scan with the model's ground state and spin waves (2 spins and 10 couplings per cell, supercells of some thousands of spins): 25 s on 16 vCPUs (AMD EPYC).", "Together these used 59 vCPU-minutes."]}}